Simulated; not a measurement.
{"formula": "BaYIn", "space_group": "P4/nmm", "property": "Bader charges", "method": {"name": "r²SCAN, with Bader's analysis of the density", "program": "our DFT code", "known_error": "In our tests on over 100 crystals, our DFT code's and VASP's mean charges of an element differed by 0.01 e in the median, and by about 0.3 e at most, in perchlorates, where our DFT code's match a calculation with all the electrons."}, "notes": ["A Bader charge is not an oxidation state: in a salt it's usually smaller, and in an alloy it also counts how the atoms share the space.", "Our own script averages the atoms' charges, and gives any maximum of the density on a bond between two like atoms of a non-metal or metalloid to those atoms.", "Electrons between the atoms, as in an electride, count as an atom's unless the density has a maximum there."], "values": {"mean_charges_e": {"Ba": 1.11, "Y": 1.39, "In": -2.5}, "mean_basin_volumes_Å3": {"Ba": 35.8, "Y": 21.6, "In": 59.1}}, "structure": {"origin_choice": 2, "cell": {"a": 5.347, "c": 8.146}, "sites": [["Ba", "2c", 0.25, 0.25, 0.3617], ["Y", "2a", 0.75, 0.25, 0], ["In", "2c", 0.25, 0.25, 0.7946]], "relaxed_in": "r²SCAN", "starting_structure": "a calculated one from the Alexandria database"}, "ground_state": {"method": "r²SCAN", "program": "our DFT code", "energy_above_hull_meV_per_atom": 10, "magnetic_order": "none"}, "run_times": {"this_property": ["Our DFT code, r²SCAN single point with Bader charges (6 atoms, 384 k-points): 14 s on 4 vCPUs (AMD EPYC)."]}}